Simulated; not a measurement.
{"material": "ScAs on Ga₂AsP(001)", "family": "semiconductors under one contact", "design": {"semiconductor": "Ga2AsP", "face": "(001)", "contact": "ScAs"}, "name": "ScAs on Ga₂AsP(001)", "semiconductor": "Ga2AsP", "semiconductor_face": "(001)", "contact": "ScAs", "contact_structure": "rock salt", "contact_space_group": "Fm-3m", "spin": "none, so any magnetic order is left out", "terminating_element": null, "segregated_element": null, "method": "Periodic cells of alternating semiconductor and contact, each with two interfaces and its own orientation of the contact, which takes the strain. The learned potential PET-MAD chose each cell's endings and arrangement. Our DFT code then relaxed all but the semiconductor's middle in r²SCAN (PAW, 480 eV). A barrier joins r²SCAN's Fermi level to the bulk's HSE06 band edges through the electrostatic potential in that middle, with spin–orbit coupling in the valence edge. It and the interface energy are means of the cell's two interfaces. The interface energy is against the bulk semiconductor and the strained contact, whose strain energy is the learned potential's, at the chemical potentials given, which are in the middle of any range that is left free, and against the pure element for any added atoms. That with no reservoir has each cell at the potentials that favour it least, of those that the two crystals allow with the difference between the two mixed elements held as given. A relaxation has settled once its forces are under 0.12 eV/Å and the next step promises under 0.03 eV, or once they are under 0.35 eV/Å and two steps have gained under 0.03 eV.", "check_against_measurements": {"summary": "The calculated electron barriers were compared with 84 published values, for cleanly laid metals and a few silicides on 16 semiconductors, and their difference between two semiconductors under one contact was 0.42 eV off (root mean square), or 0.38 eV without two partly finished cases. Diamond, SiC, GaN and ZnO were then set aside, as their barriers had been 0.6 to 1.2 eV off in separate checks of changing the contact, and on the other eleven it was 0.30 eV off, against 0.58 eV for predicting none, with barriers that were 0.16 eV too low on average, and nearly 0.4 eV on ZnS, ZnTe and CdTe. The difference between two contacts on one III–V crystal was worse than predicting none, and so was that between two nitrides or other such compounds on Si or Ge. On Ge, counting a later comparison, six of the seven contacts that were calculated under 0.35 eV measure 0.49 to 0.60. The ordered alloys, InAs, GaSb, AlSb, AlP, BP, BAs, BeTe, CdSe, the polar faces of CdS, compound contacts on any of these but Si and Ge, hole barriers, interface energies and the effect of changing the face are unchecked.", "properties": {"electron barrier": {"bar": "missed, with an error in a change of 0.42 eV, against a bar of 0.40 and 1.50 for predicting no change, once two partly finished cases are counted", "least_change_taken_as_resolved": "0.45 eV"}}, "failed": {"a barrier's change between two contacts on one III–V crystal": "an error in a change of 0.22 eV, against a bar of 0.40 and 0.17 for predicting no change", "a barrier's change between two nitrides or other such compounds on Si or Ge": "an error in a change of 0.36 eV, against a bar of 0.40 and 0.26 for predicting no change"}}, "notes": ["arsenic's chemical potential is against its layers as r²SCAN relaxed them, which lie much further apart than in grey arsenic", "every interface is clean and at 0 K; the search lets the outer 3 to 4 Å of each crystal mix, which for a reactive metal can take up most or all of the contact, as that may be only 11 Å thick", "the search is short and can miss the lowest arrangement, and the barriers have no image lowering or band bending", "the k-mesh is shifted to leave out the zone's centre, so states at a band's very edge aren't sampled; a negative barrier means that the Fermi level lies in the band, and its size is rough", "VASP supplied the band edges' small steps from the k-mesh to the true extrema, and the spin–orbit shift", "the two mixed elements' chemical potentials differ as the energies of formation of GaAs and GaP do, or as nearly as the contact allows", "Ga₂AsP is an ordered crystal, which stands for the alloy with equal parts"], "caution": "Some of these results are doubtful; see the notes after them.", "electron_barrier_eV": 1.52, "hole_barrier_eV": 0.29, "hse06_band_gap_eV": 1.81, "interface_energy_J_per_m2": 0.91, "interface_energy_with_no_reservoir_J_per_m2": 0.98, "values_are": "means over the cells", "cells_without_a_result": 0, "barrier_standard_error_eV": 0.1, "barrier_standard_error_is": "from the 0.14 eV by which such a contact's cells usually scatter", "chemical_potentials_against_the_elements_eV": {"Ga": -0.44, "As": -0.44, "P": -0.59, "Sc": -2.78}, "cells": [{"contact_face": "(100)", "contact_strains_percent": [1.5, 1.5], "area_angstrom2": 61.8, "formula": "As44Ga36P16Sc24", "electron_barrier_eV": 1.53, "hole_barrier_eV": 0.28, "interface_energy_J_per_m2": 0.78, "k_mesh": [4, 4, 1], "largest_force_eV_per_angstrom": 0.03, "relaxation_settled": true, "thickest_mixed_layer_angstrom": 0.0, "contact_atoms": 48, "contact_atoms_over_3.6_angstrom_from_the_semiconductors": 36, "structure_from_the_learned_potential": {"lattice_angstrom": [[7.861, 0.0, 0.0], [0.0, 7.861, 0.0], [1.963, 1.956, 41.542]], "species": ["As", "As", "As", "As", "Sc", "Sc", "Sc", "Sc", "Sc", "Sc", "Sc", "Sc", "As", "As", "As", "As", "Ga", "Ga", "As", "As", "As", "As", "Ga", "Ga", "Ga", "Ga", "P", "P", "P", "P", "Ga", "Ga", "Ga", "Ga", "As", "As", "As", "As", "Ga", "Ga", "Ga", "Ga", "P", "P", "P", "P", "Ga", "Ga", "Ga", "Ga", "As", "As", "As", "As", "Ga", "Ga", "Ga", "Ga", "P", "P", "P", "P", "Ga", "Ga", "Ga", "Ga", "As", "As", "As", "As", "Ga", "Ga", "Ga", "Ga", "P", "P", "P", "P", "Ga", "Ga", "Ga", "Ga", "As", "As", "As", "As", "Ga", "Ga", "As", "As", "As", "As", "Sc", "Sc", "Sc", "Sc", "Sc", "Sc", "Sc", "Sc", "As", "As", "As", "As", "Sc", "As", "Sc", "As", "Sc", "As", "Sc", "As", "Sc", "As", "Sc", "As", "Sc", "As", "Sc", "As"], "cartesian_positions_angstrom": [[3.932, 5.883, -15.292], [3.932, 1.992, -15.291], [0.002, 5.883, -15.288], [0.002, 1.992, -15.288], [5.897, 7.868, -15.316], [1.967, 0.007, -15.316], [5.897, 3.938, -15.27], [1.968, 3.938, -15.27], [3.932, 6.046, -12.587], [3.932, 1.824, -12.586], [0.002, 6.046, -12.585], [0.002, 1.823, -12.585], [1.968, 7.864, -12.594], [5.898, 7.864, -12.594], [5.896, 3.933, -12.4], [1.966, 3.933, -12.4], [3.931, 3.931, -10.57], [0.0, 3.931, -10.57], [3.932, 6.182, -9.766], [3.93, 1.68, -9.766], [-0.0, 1.68, -9.766], [0.001, 6.181, -9.766], [5.895, 5.923, -8.314], [1.966, 5.924, -8.315], [5.894, 1.936, -8.314], [1.964, 1.936, -8.314], [5.895, -0.002, -6.922], [5.895, 3.93, -6.976], [1.964, 7.86, -6.922], [1.965, 3.93, -6.976], [0.0, 0.0, -5.61], [7.861, 3.931, -5.61], [3.93, 7.862, -5.61], [3.93, 3.931, -5.61], [0.0, 1.965, -4.171], [0.0, 5.896, -4.171], [3.93, 1.965, -4.171], [3.93, 5.896, -4.171], [5.896, 1.965, -2.731], [5.896, 5.896, -2.731], [1.965, 1.965, -2.731], [1.965, 5.896, -2.731], [5.896, 0.0, -1.39], [5.896, 3.931, -1.39], [1.965, 7.862, -1.39], [1.965, 3.931, -1.39], [0.0, 0.0, -0.048], [7.861, 3.931, -0.048], [3.93, 7.862, -0.048], [3.93, 3.931, -0.048], [0.0, 1.965, 1.39], [0.0, 5.896, 1.39], [3.93, 1.965, 1.39], [3.93, 5.896, 1.39], [5.896, 1.965, 2.83], [5.896, 5.896, 2.83], [1.965, 1.965, 2.83], [1.965, 5.896, 2.83], [5.896, 0.0, 4.172], [5.896, 3.931, 4.172], [1.965, 7.862, 4.172], [1.965, 3.931, 4.172], [0.0, 0.0, 5.513], [7.861, 3.931, 5.513], [3.93, 7.862, 5.513], [3.93, 3.931, 5.513], [-0.014, 1.965, 6.944], [-0.013, 5.896, 6.944], [3.941, 1.965, 6.944], [3.941, 5.895, 6.944], [1.964, 5.897, 8.361], [1.964, 1.966, 8.361], [5.894, 1.966, 8.42], [5.894, 5.896, 8.42], [1.963, 3.931, 9.686], [1.964, 7.862, 9.686], [5.894, 3.93, 9.77], [5.894, 7.861, 9.77], [3.89, 0.002, 11.094], [0.039, 3.93, 11.094], [0.04, 7.861, 11.094], [3.89, 3.933, 11.093], [3.634, 5.897, 12.544], [3.634, 1.966, 12.544], [0.282, 1.965, 12.546], [0.282, 5.895, 12.546], [5.888, 5.898, 13.346], [5.888, 1.968, 13.345], [5.892, 0.002, 15.176], [5.892, 3.933, 15.176], [1.962, 0.002, 15.372], [1.962, 3.933, 15.372], [3.781, 5.898, 15.363], [3.781, 1.967, 15.361], [0.142, 5.9, 15.363], [0.142, 1.969, 15.362], [5.893, 7.863, 18.042], [5.893, 3.933, 18.042], [1.963, 0.003, 18.09], [1.963, 3.934, 18.09], [7.838, 5.899, 18.069], [3.947, 5.898, 18.069], [3.947, 1.968, 18.067], [7.838, 1.968, 18.067], [-0.007, 5.897, 20.801], [5.894, 7.862, 20.785], [-0.007, 1.966, 20.794], [5.894, 3.933, 20.785], [3.934, 5.897, 20.801], [1.963, 7.862, 20.804], [3.934, 1.966, 20.795], [1.963, 3.932, 20.804], [5.895, 3.935, 23.516], [3.93, 5.895, 23.534], [5.895, 7.855, 23.516], [3.93, 1.965, 23.516], [1.964, 3.935, 23.523], [-0.002, 5.895, 23.534], [1.964, 7.855, 23.524], [-0.002, 1.965, 23.516]]}, "structure_relaxed_in_r2scan": {"lattice_angstrom": [[7.861, 0.0, 0.0], [0.0, 7.861, 0.0], [1.964, 1.962, 41.559]], "species": ["As", "As", "As", "As", "Sc", "Sc", "Sc", "Sc", "Sc", "Sc", "Sc", "Sc", "As", "As", "As", "As", "Ga", "Ga", "As", "As", "As", "As", "Ga", "Ga", "Ga", "Ga", "P", "P", "P", "P", "Ga", "Ga", "Ga", "Ga", "As", "As", "As", "As", "Ga", "Ga", "Ga", "Ga", "P", "P", "P", "P", "Ga", "Ga", "Ga", "Ga", "As", "As", "As", "As", "Ga", "Ga", "Ga", "Ga", "P", "P", "P", "P", "Ga", "Ga", "Ga", "Ga", "As", "As", "As", "As", "Ga", "Ga", "Ga", "Ga", "P", "P", "P", "P", "Ga", "Ga", "Ga", "Ga", "As", "As", "As", "As", "Ga", "Ga", "As", "As", "As", "As", "Sc", "Sc", "Sc", "Sc", "Sc", "Sc", "Sc", "Sc", "As", "As", "As", "As", "Sc", "As", "Sc", "As", "Sc", "As", "Sc", "As", "Sc", "As", "Sc", "As", "Sc", "As", "Sc", "As"], "cartesian_positions_angstrom": [[3.931, 5.886, -15.304], [3.931, 1.984, -15.304], [0.001, 5.886, -15.301], [0.001, 1.984, -15.301], [5.895, 7.866, -15.324], [1.967, 0.004, -15.324], [5.895, 3.935, -15.279], [1.967, 3.935, -15.279], [3.931, 6.04, -12.61], [3.931, 1.828, -12.611], [0.001, 6.04, -12.609], [0.001, 1.828, -12.61], [1.966, 7.865, -12.591], [5.896, 7.865, -12.591], [5.896, 3.934, -12.413], [1.966, 3.934, -12.413], [3.93, 3.933, -10.512], [-0.001, 3.933, -10.511], [3.93, 6.193, -9.77], [3.93, 1.672, -9.771], [-0.0, 1.672, -9.771], [-0.0, 6.193, -9.77], [5.895, 5.92, -8.311], [1.965, 5.92, -8.311], [5.895, 1.943, -8.312], [1.965, 1.943, -8.312], [5.896, 0.0, -6.932], [5.896, 3.931, -6.978], [1.965, 7.862, -6.932], [1.965, 3.931, -6.978], [0.0, 0.0, -5.61], [7.861, 3.931, -5.61], [3.93, 7.862, -5.61], [3.93, 3.931, -5.61], [0.0, 1.965, -4.171], [0.0, 5.896, -4.171], [3.93, 1.965, -4.171], [3.93, 5.896, -4.171], [5.896, 1.965, -2.731], [5.896, 5.896, -2.731], [1.965, 1.965, -2.731], [1.965, 5.896, -2.731], [5.896, 0.0, -1.39], [5.896, 3.931, -1.39], [1.965, 7.862, -1.39], [1.965, 3.931, -1.39], [0.0, 0.0, -0.048], [7.861, 3.931, -0.048], [3.93, 7.862, -0.048], [3.93, 3.931, -0.048], [0.0, 1.965, 1.39], [0.0, 5.896, 1.39], [3.93, 1.965, 1.39], [3.93, 5.896, 1.39], [5.896, 1.965, 2.83], [5.896, 5.896, 2.83], [1.965, 1.965, 2.83], [1.965, 5.896, 2.83], [5.896, 0.0, 4.172], [5.896, 3.931, 4.172], [1.965, 7.862, 4.172], [1.965, 3.931, 4.172], [0.0, 0.0, 5.513], [7.861, 3.931, 5.513], [3.93, 7.862, 5.513], [3.93, 3.931, 5.513], [-0.013, 1.965, 6.953], [-0.013, 5.896, 6.953], [3.942, 1.965, 6.953], [3.942, 5.896, 6.953], [1.964, 5.897, 8.366], [1.964, 1.966, 8.366], [5.895, 1.966, 8.422], [5.895, 5.897, 8.423], [1.965, 3.932, 9.698], [1.965, 7.862, 9.698], [5.895, 3.932, 9.775], [5.895, 7.862, 9.775], [3.896, 0.002, 11.092], [0.033, 3.933, 11.092], [0.034, 7.863, 11.092], [3.896, 3.933, 11.092], [3.63, 5.898, 12.55], [3.63, 1.967, 12.55], [0.298, 1.967, 12.55], [0.298, 5.898, 12.55], [5.894, 5.9, 13.287], [5.894, 1.969, 13.286], [5.894, 0.002, 15.188], [5.894, 3.933, 15.188], [1.964, 0.002, 15.367], [1.964, 3.934, 15.367], [3.788, 5.899, 15.386], [3.788, 1.968, 15.385], [0.139, 5.899, 15.386], [0.139, 1.968, 15.385], [5.894, 7.863, 18.053], [5.894, 3.934, 18.053], [1.964, 0.002, 18.098], [1.964, 3.934, 18.098], [7.846, 5.898, 18.079], [3.944, 5.899, 18.079], [3.944, 1.968, 18.076], [7.845, 1.968, 18.076], [-0.005, 5.898, 20.814], [5.895, 7.863, 20.788], [-0.005, 1.968, 20.804], [5.895, 3.933, 20.788], [3.934, 5.898, 20.813], [1.965, 7.863, 20.807], [3.934, 1.968, 20.804], [1.965, 3.933, 20.807], [5.895, 3.936, 23.518], [3.931, 5.898, 23.544], [5.895, 7.859, 23.518], [3.931, 1.967, 23.525], [1.965, 3.937, 23.528], [-0.001, 5.898, 23.544], [1.965, 7.859, 23.528], [-0.0, 1.967, 23.525]]}}, {"contact_face": "(100)", "contact_strains_percent": [1.5, 1.5], "area_angstrom2": 77.2, "formula": "As55Ga48P20Sc30", "electron_barrier_eV": 1.51, "hole_barrier_eV": 0.3, "interface_energy_J_per_m2": 1.04, "k_mesh": [4, 4, 1], "largest_force_eV_per_angstrom": 0.017, "relaxation_settled": true, "thickest_mixed_layer_angstrom": 0.0, "contact_atoms": 60, "contact_atoms_over_3.6_angstrom_from_the_semiconductors": 40, "structure_from_the_learned_potential": {"lattice_angstrom": [[-7.861, 3.931, 0.0], [-3.93, -7.861, 0.0], [2.358, -3.143, 42.729]], "species": ["As", "As", "Sc", "As", "As", "Sc", "Sc", "Sc", "Sc", "As", "Sc", "Sc", "As", "Sc", "Sc", "As", "As", "As", "As", "Sc", "Ga", "Ga", "Ga", "Ga", "As", "As", "As", "As", "As", "Ga", "Ga", "Ga", "Ga", "Ga", "P", "P", "P", "P", "P", "Ga", "Ga", "Ga", "Ga", "Ga", "As", "As", "As", "As", "As", "Ga", "Ga", "Ga", "Ga", "Ga", "P", "P", "P", "P", "P", "Ga", "Ga", "Ga", "Ga", "Ga", "As", "As", "As", "As", "As", "Ga", "Ga", "Ga", "Ga", "Ga", "P", "P", "P", "P", "P", "Ga", "Ga", "Ga", "Ga", "Ga", "As", "As", "As", "As", "As", "Ga", "Ga", "Ga", "Ga", "Ga", "P", "P", "P", "P", "P", "Ga", "Ga", "Ga", "Ga", "Ga", "As", "As", "As", "As", "As", "Ga", "Ga", "Ga", "Ga", "Sc", "As", "As", "As", "As", "Sc", "Sc", "As", "Sc", "Sc", "As", "Sc", "Sc", "Sc", "Sc", "As", "As", "Sc", "As", "As", "Sc", "As", "Sc", "As", "Sc", "As", "Sc", "As", "Sc", "As", "Sc", "As", "Sc", "As", "Sc", "As", "Sc", "As", "Sc", "As"], "cartesian_positions_angstrom": [[-6.302, -0.817, -15.965], [-9.416, -3.116, -15.974], [-5.892, 1.966, -15.958], [-0.807, -1.571, -15.859], [-7.047, -6.291, -15.861], [-3.546, -1.205, -15.869], [-4.308, -6.658, -15.884], [-6.637, -3.573, -15.857], [-9.082, -0.36, -15.848], [-3.93, -3.933, -15.745], [-6.249, -0.759, -13.38], [-9.474, -3.183, -13.386], [-5.891, 1.961, -13.308], [-8.595, 2.331, -13.171], [-7.119, -6.27, -13.172], [-3.521, -1.169, -13.058], [-4.336, -6.698, -13.066], [-6.683, -3.541, -12.931], [-9.038, -0.398, -12.927], [-3.931, -3.934, -12.194], [-11.013, -3.688, -10.953], [-4.707, -0.248, -10.948], [-7.389, -0.112, -10.918], [-8.328, -3.818, -10.92], [-3.919, 1.886, -9.861], [-7.871, 2.042, -9.859], [-3.864, -5.609, -9.815], [-3.997, -2.26, -9.814], [-7.861, -1.966, -9.451], [-5.836, -5.931, -8.392], [-2.026, -1.935, -8.392], [-5.894, 1.965, -8.347], [-5.804, -2.074, -8.202], [-9.917, -1.862, -8.202], [-9.838, -3.923, -6.97], [-1.962, -3.839, -6.919], [-5.899, -4.027, -6.919], [-5.883, -0.011, -6.97], [-1.966, -0.002, -7.001], [-7.861, -3.931, -5.61], [-7.861, 0.0, -5.61], [-3.93, -3.931, -5.61], [-3.93, 0.0, -5.61], [0.0, 0.0, -5.61], [-7.861, -1.965, -4.171], [-7.861, 1.965, -4.171], [-3.93, -1.965, -4.171], [-3.93, 1.965, -4.171], [-3.93, -5.896, -4.171], [-9.826, -1.965, -2.731], [-1.965, -1.965, -2.731], [-5.896, -1.965, -2.731], [-5.896, 1.965, -2.731], [-5.896, -5.896, -2.731], [-9.826, -3.931, -1.39], [-1.965, -3.931, -1.39], [-5.896, -3.931, -1.39], [-5.896, 0.0, -1.39], [-1.965, 0.0, -1.39], [-7.861, -3.931, -0.048], [-7.861, 0.0, -0.048], [-3.93, -3.931, -0.048], [-3.93, 0.0, -0.048], [0.0, 0.0, -0.048], [-7.861, -1.965, 1.39], [-7.861, 1.965, 1.39], [-3.93, -1.965, 1.39], [-3.93, 1.965, 1.39], [-3.93, -5.896, 1.39], [-9.826, -1.965, 2.83], [-1.965, -1.965, 2.83], [-5.896, -1.965, 2.83], [-5.896, 1.965, 2.83], [-5.896, -5.896, 2.83], [-9.826, -3.931, 4.172], [-1.965, -3.931, 4.172], [-5.896, -3.931, 4.172], [-5.896, 0.0, 4.172], [-1.965, 0.0, 4.172], [-7.861, -3.931, 5.513], [-7.861, 0.0, 5.513], [-3.93, -3.931, 5.513], [-3.93, 0.0, 5.513], [0.0, 0.0, 5.513], [-7.861, -1.966, 6.958], [-7.885, 1.959, 6.951], [-3.926, -1.97, 6.944], [-3.908, 1.97, 6.951], [-3.936, -5.893, 6.944], [-5.897, 1.966, 8.347], [-9.84, -1.934, 8.386], [-5.883, -1.996, 8.386], [-1.988, -1.952, 8.418], [-5.875, -5.908, 8.418], [-5.8, -0.007, 9.672], [-9.925, -3.924, 9.673], [-1.96, -3.909, 9.762], [-5.903, -3.953, 9.763], [-1.967, 0.0, 9.801], [-7.741, 0.088, 10.972], [-7.982, -4.019, 10.972], [-3.931, -3.932, 11.144], [-3.917, 0.065, 11.17], [-7.877, 3.871, 11.172], [-7.864, -1.966, 12.223], [-7.564, 1.894, 12.588], [-4.232, 2.038, 12.591], [-3.857, -1.948, 12.648], [-4.007, -5.913, 12.651], [-6.017, -2.438, 13.698], [-9.71, -1.486, 13.701], [-1.716, -2.741, 13.723], [-6.15, -5.116, 13.726], [-5.897, 1.967, 14.975], [-6.295, -0.782, 15.703], [-9.429, -3.137, 15.708], [-0.797, -1.55, 15.836], [-3.138, 1.563, 15.836], [-4.296, -6.627, 15.935], [-3.562, -1.223, 15.933], [-3.934, -3.925, 16.073], [-9.073, -0.344, 16.16], [-6.653, -3.574, 16.161], [-5.897, 1.973, 18.521], [-6.258, -0.736, 18.624], [-9.467, -3.178, 18.634], [-8.62, 2.354, 18.644], [-3.17, 1.59, 18.64], [-3.539, -1.149, 18.622], [-4.324, -6.7, 18.631], [-3.932, -3.927, 18.719], [-9.013, -0.403, 18.749], [-6.712, -3.514, 18.749], [-5.896, 1.973, 21.347], [-8.646, 2.36, 21.376], [-9.031, -0.395, 21.437], [-3.932, -3.93, 21.402], [-4.317, -6.692, 21.389], [-7.071, -6.281, 21.36], [-3.536, -1.168, 21.365], [-6.28, -0.773, 21.371], [-6.694, -3.524, 21.439], [-9.441, -3.147, 21.387], [-8.634, 2.362, 24.111], [-3.534, -1.176, 24.081], [-3.932, -3.936, 24.086], [-6.691, -3.524, 24.15], [-7.075, -6.283, 24.064], [-5.894, 1.968, 24.108], [-6.287, -0.777, 24.11], [-9.036, -0.391, 24.143], [-9.436, -3.146, 24.151], [-4.317, -6.689, 24.131]]}, "structure_relaxed_in_r2scan": {"lattice_angstrom": [[-7.861, 3.931, 0.0], [-3.93, -7.861, 0.0], [2.356, -3.143, 42.736]], "species": ["As", "As", "Sc", "As", "As", "Sc", "Sc", "Sc", "Sc", "As", "Sc", "Sc", "As", "Sc", "Sc", "As", "As", "As", "As", "Sc", "Ga", "Ga", "Ga", "Ga", "As", "As", "As", "As", "As", "Ga", "Ga", "Ga", "Ga", "Ga", "P", "P", "P", "P", "P", "Ga", "Ga", "Ga", "Ga", "Ga", "As", "As", "As", "As", "As", "Ga", "Ga", "Ga", "Ga", "Ga", "P", "P", "P", "P", "P", "Ga", "Ga", "Ga", "Ga", "Ga", "As", "As", "As", "As", "As", "Ga", "Ga", "Ga", "Ga", "Ga", "P", "P", "P", "P", "P", "Ga", "Ga", "Ga", "Ga", "Ga", "As", "As", "As", "As", "As", "Ga", "Ga", "Ga", "Ga", "Ga", "P", "P", "P", "P", "P", "Ga", "Ga", "Ga", "Ga", "Ga", "As", "As", "As", "As", "As", "Ga", "Ga", "Ga", "Ga", "Sc", "As", "As", "As", "As", "Sc", "Sc", "As", "Sc", "Sc", "As", "Sc", "Sc", "Sc", "Sc", "As", "As", "Sc", "As", "As", "Sc", "As", "Sc", "As", "Sc", "As", "Sc", "As", "Sc", "As", "Sc", "As", "Sc", "As", "Sc", "As", "Sc", "As", "Sc", "As"], "cartesian_positions_angstrom": [[-6.303, -0.811, -15.975], [-9.417, -3.12, -15.986], [-5.894, 1.967, -15.96], [-0.806, -1.567, -15.87], [-7.05, -6.292, -15.871], [-3.544, -1.207, -15.883], [-4.311, -6.656, -15.904], [-6.643, -3.566, -15.881], [-9.078, -0.364, -15.868], [-3.931, -3.932, -15.764], [-6.251, -0.755, -13.399], [-9.468, -3.178, -13.407], [-5.893, 1.966, -13.286], [-8.599, 2.349, -13.202], [-7.118, -6.278, -13.204], [-3.538, -1.165, -13.056], [-4.318, -6.694, -13.066], [-6.704, -3.536, -12.933], [-9.016, -0.395, -12.93], [-3.93, -3.931, -12.168], [-11.0, -3.69, -10.946], [-4.72, -0.236, -10.94], [-7.386, -0.098, -10.91], [-8.335, -3.828, -10.914], [-3.924, 1.882, -9.854], [-7.868, 2.055, -9.854], [-3.866, -5.62, -9.803], [-3.996, -2.24, -9.8], [-7.861, -1.964, -9.461], [-5.836, -5.928, -8.384], [-2.025, -1.932, -8.383], [-5.896, 1.967, -8.318], [-5.816, -2.075, -8.192], [-9.907, -1.854, -8.193], [-9.839, -3.913, -6.961], [-1.959, -3.835, -6.918], [-5.902, -4.026, -6.917], [-5.883, -0.015, -6.962], [-1.965, 0.001, -6.996], [-7.861, -3.931, -5.61], [-7.861, 0.0, -5.61], [-3.93, -3.931, -5.61], [-3.93, 0.0, -5.61], [0.0, 0.0, -5.61], [-7.861, -1.965, -4.171], [-7.861, 1.965, -4.171], [-3.93, -1.965, -4.171], [-3.93, 1.965, -4.171], [-3.93, -5.896, -4.171], [-9.826, -1.965, -2.731], [-1.965, -1.965, -2.731], [-5.896, -1.965, -2.731], [-5.896, 1.965, -2.731], [-5.896, -5.896, -2.731], [-9.826, -3.931, -1.39], [-1.965, -3.931, -1.39], [-5.896, -3.931, -1.39], [-5.896, 0.0, -1.39], [-1.965, 0.0, -1.39], [-7.861, -3.931, -0.048], [-7.861, 0.0, -0.048], [-3.93, -3.931, -0.048], [-3.93, 0.0, -0.048], [0.0, 0.0, -0.048], [-7.861, -1.965, 1.39], [-7.861, 1.965, 1.39], [-3.93, -1.965, 1.39], [-3.93, 1.965, 1.39], [-3.93, -5.896, 1.39], [-9.826, -1.965, 2.83], [-1.965, -1.965, 2.83], [-5.896, -1.965, 2.83], [-5.896, 1.965, 2.83], [-5.896, -5.896, 2.83], [-9.826, -3.931, 4.172], [-1.965, -3.931, 4.172], [-5.896, -3.931, 4.172], [-5.896, 0.0, 4.172], [-1.965, 0.0, 4.172], [-7.861, -3.931, 5.513], [-7.861, 0.0, 5.513], [-3.93, -3.931, 5.513], [-3.93, 0.0, 5.513], [0.0, 0.0, 5.513], [-7.861, -1.965, 6.957], [-7.884, 1.96, 6.953], [-3.926, -1.969, 6.942], [-3.909, 1.971, 6.953], [-3.936, -5.892, 6.942], [-5.897, 1.966, 8.351], [-9.84, -1.934, 8.38], [-5.883, -1.995, 8.38], [-1.989, -1.951, 8.413], [-5.874, -5.909, 8.412], [-5.798, -0.011, 9.672], [-9.927, -3.918, 9.671], [-1.956, -3.908, 9.751], [-5.907, -3.952, 9.751], [-1.967, 0.001, 9.794], [-7.741, 0.079, 10.959], [-7.984, -4.008, 10.959], [-3.931, -3.93, 11.114], [-3.915, 0.065, 11.161], [-7.879, 3.868, 11.161], [-7.864, -1.964, 12.232], [-7.58, 1.895, 12.575], [-4.216, 2.038, 12.575], [-3.846, -1.95, 12.638], [-4.018, -5.909, 12.638], [-6.001, -2.44, 13.686], [-9.724, -1.488, 13.688], [-1.723, -2.755, 13.717], [-6.141, -5.103, 13.715], [-5.899, 1.968, 14.944], [-6.296, -0.806, 15.705], [-9.431, -3.118, 15.71], [-0.8, -1.572, 15.832], [-3.133, 1.578, 15.829], [-4.313, -6.634, 15.971], [-3.552, -1.222, 15.961], [-3.933, -3.928, 16.05], [-9.073, -0.354, 16.18], [-6.655, -3.57, 16.18], [-5.898, 1.97, 18.534], [-6.264, -0.746, 18.651], [-9.462, -3.176, 18.661], [-8.62, 2.352, 18.665], [-3.174, 1.587, 18.654], [-3.536, -1.153, 18.629], [-4.327, -6.703, 18.64], [-3.933, -3.929, 18.72], [-9.017, -0.405, 18.757], [-6.709, -3.518, 18.757], [-5.897, 1.969, 21.355], [-8.647, 2.359, 21.38], [-9.037, -0.393, 21.444], [-3.933, -3.93, 21.399], [-4.324, -6.686, 21.395], [-7.072, -6.283, 21.358], [-3.535, -1.174, 21.37], [-6.284, -0.778, 21.375], [-6.689, -3.528, 21.446], [-9.441, -3.145, 21.396], [-8.643, 2.359, 24.112], [-3.536, -1.175, 24.084], [-3.933, -3.931, 24.085], [-6.688, -3.526, 24.153], [-7.074, -6.285, 24.063], [-5.896, 1.966, 24.105], [-6.288, -0.778, 24.11], [-9.039, -0.39, 24.148], [-9.438, -3.145, 24.148], [-4.322, -6.689, 24.13]]}}], "notes_on_the_results": {"notes": ["the search could add or remove atoms at the chemical potentials given, as if from a reservoir, and the interface energy includes what that gained; had the two crystals been their only source, with pure elements left over or the alloy's proportions shifted, the same cells would give 0.98 J/m², or less if those elements reacted in turn", "along (001) this ordered alloy is a stack of pure planes, and the search tried only three of each face's four endings, so which parent compound's layer meets the contact, and a surplus of up to a plane, may come from that limit or from only a slight preference"]}, "run_times": ["structure search with the learned potential PET-MAD, 3 runs (115 to 153 atoms): 434 to 556 s each on 16 vCPUs (AMD EPYC).", "r²SCAN relaxation in our DFT code, 2 runs (120 to 153 atoms): 108 to 121 s each on 16 vCPUs (AMD EPYC, Intel Xeon).", "r²SCAN single point in our DFT code (120 atoms): 465 s on 16 vCPUs (AMD EPYC).", "r²SCAN single point in our DFT code (153 atoms): 292 s on 60 vCPUs (Intel Xeon)."]}